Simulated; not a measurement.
{"formula": "CsPaOS2", "space_group": "P2_1/m", "property": "refractive index and optical absorption", "method": {"name": "r²SCAN+rVV10 by independent particles, moved to HSE06's gap, without excitons, local fields, phonons or spin–orbit coupling", "program": "dft", "known_error": "In our tests on 54 crystals with direct gaps over 1.2 eV, it missed the refractive index measured below the gap by 3% on average, while Abbe numbers were about a quarter too high, and absorption near the edge was often only half the measured."}, "notes": ["If p, d or f levels of Pa form a band edge, spin–orbit coupling mixes them, which can brighten a weak or forbidden transition, though not one that parity forbids. r²SCAN+rVV10 misplaces the f levels of Pa, so the transitions from or to them are unreliable.", "The onsets share the error of HSE06's gap. In our three tests on gaps that end in an empty f level, HSE06 without spin–orbit coupling lay 0 to 1.1 eV above the measured optical gap.", "Coordinates of k are in the reciprocal axes of the conventional cell.", "The remaining notes are on the crystal's structure and ground state.", "Few compounds of Pa have been made, so a missing competing phase is likelier than usual.", "The gap in r²SCAN+rVV10 is typically 20 to 30% too narrow, by our tests.", "With spin–orbit coupling a gap in r²SCAN+rVV10 is usually too narrow, so it needn't be nearer the real one than the gap without."], "structure": {"cell": {"a": 8.063, "b": 4.16, "c": 9.122, "beta": 105.74}, "sites": [["Cs", "2e", 0.1927, 0.25, 0.3105], ["Pa", "2e", 0.3171, 0.25, 0.8266], ["O", "2e", 0.0771, 0.25, 0.7745], ["S", "2e", 0.6538, 0.25, 0.3521], ["S", "2e", 0.6679, 0.25, 0.9629]], "relaxed_in": "r²SCAN+rVV10", "starting_structure": "a calculated one from the Alexandria database"}, "values": {"refractive_index_at_long_wavelengths": 2.07, "electronic_permittivity": 4.3, "refractive_index_at_589_nm": 2.17, "refractive_index_at_589_nm_by_polarisation": {"at 24° from a": 2.02, "at 40° from c": 2.16, "along b": 2.32}, "birefringence_at_long_wavelengths": 0.238, "birefringence_at_589_nm": 0.305, "abbe_number": 14, "onset_of_direct_absorption_at_1_per_μm_eV": 3.61, "onset_above_band_gap_eV": 0.15, "onset_of_direct_absorption_at_10_per_μm_eV": 3.7, "direct_absorption_at_589_nm_per_μm": 0, "efficiency_of_an_ideal_solar_cell_0.5_μm_thick_by_direct_absorption_percent": 0.9}, "ground_state": {"method": "r²SCAN+rVV10", "program": "dft", "energy_above_hull_meV_per_atom": 39, "magnetic_order": "none"}, "notes_on_the_results": {"notes": ["Every transition is moved up by 0.95 eV, which makes the least direct gap 3.47 eV, as in HSE06. That is also its band gap, to within 0.02 eV.", "The transition across r²SCAN+rVV10's least direct gap, at the zone-boundary point k = (0.5, 0, 0), is forbidden or nearly so: its Kane energy 2|p|²/m is under 0.01 eV. The first transition at that point whose mean Kane energy is 1 eV or more lies 1.75 eV higher.", "The polarisations' onsets lie close together: their spread, from where one reaches 1 per μm to where all do, is 0.05 eV.", "Up to 10 eV, the mean ε₂, smoothed by 0.1 eV, has peaks of 5.0 at 4.4 eV, 4.3 at 5.0 eV, 3.0 at 6.0 eV and 4.9 at 7.8 eV.", "Spin–orbit coupling, which is left out, narrows the band gap by 0.08 eV, but hardly changes the least direct one."]}, "run_times": {"this_property": ["HSE06 single point with band energies (10 atoms, 48 k-points, bands at 5 k-points): 1.9 min on 16 vCPUs (Intel Xeon).", "r²SCAN+rVV10 single point with independent-particle optics (10 atoms, 60 k-points, 30-point k-mesh for the optics, 117 bands, k·p interpolation between the k-points): 45 s on 4 vCPUs (AMD EPYC).", "r²SCAN+rVV10 single point with independent-particle optics (10 atoms, 60 k-points, 1 k-point for the optics, 47 empty bands): 54 s on 4 vCPUs (Intel Xeon).", "Together these used 36 vCPU-minutes."]}}